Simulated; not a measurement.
{"formula": "Ti3Fe2Co", "space_group": "P4/mmm", "property": "magnetic ground state among collinear orders", "method": {"name": "r²SCAN", "program": "dft", "known_error": "On metals of V to Ni other than oxides and halides in our tests, it told rightly whether a magnet has a net moment or is an antiferromagnet in 82 of 96, made strong magnets' net moments 14% too large on average, and gave moments to 13 of 22 that have no magnetic order. Its competing phases and elements may have used any of our builds. Put on one zero, their energies agreed within 0.13 meV per atom in nine of ten, but about one magnetic run in fifty ended in another state."}, "notes": ["The moments are spins alone, and a site's is that within a sphere whose radius is about 0.4 of its atom's shortest bond.", "A label such as Ti1 counts that element's sites, in the structure's order.", "The polarisation is averaged over about 0.1 eV.", "Moments that are too large can reverse the polarisation's sign, as they do in iron.", "r²SCAN puts the magnetic metals Cr, Fe and Co too low in energy beside many of their compounds, so one that has been made can seem unstable, most of all where that element is among its competing phases.", "In our tests r²SCAN made most magnetic metals' net moments too large, a few by over half. A weak moment can be several times too large, and even a large one may not be real."], "caution": "Some of these results are doubtful; see the notes after them.", "values": {"magnetic_order": "ferrimagnetic", "kind_of_order_is_decided_in_this_method": true, "net_moment_μB_per_formula_unit": 1.05, "magnetisation_T": 0.16, "site_moments_μB": {"Ti1": -0.64, "Ti2": -0.52, "Fe": 1.25, "Co": 1.3}, "spin_polarisation_at_fermi_level_percent": 55, "list_of_orders": [{"order": "the ground state's order (spins opposed in all of the Fe–Ti2 pairs at 2.55 Å, all of the Co–Ti2 pairs at 2.59 Å, none of the Fe–Fe pairs at 2.97 Å and none at 3.00 Å)", "energy_meV_per_magnetic_atom": 0}, {"order": "spins opposed in half of the Fe–Fe pairs at 2.97 Å and none at 3.00 Å (no moment on Ti and 0.9 μB on Fe)", "energy_meV_per_magnetic_atom": 35}, {"order": "spins opposed in all of the Fe–Ti2 pairs at 2.55 Å, none of the Co–Ti2 pairs at 2.59 Å, none of the Fe–Fe pairs at 2.97 Å and none at 3.00 Å (0.2 to 0.5 μB on Ti)", "energy_meV_per_magnetic_atom": 44}]}, "structure": {"cell": {"a": 2.968, "c": 8.956}, "sites": [["Ti", "1a", 0, 0, 0], ["Ti", "2g", 0, 0, 0.3301], ["Fe", "2h", 0.5, 0.5, 0.1677], ["Co", "1d", 0.5, 0.5, 0.5]], "relaxed_in": "r²SCAN", "starting_structure": "a calculated one from the Alexandria database"}, "ground_state": {"method": "r²SCAN", "program": "dft", "energy_above_hull_meV_per_atom": 7}, "notes_on_the_results": {"notes": ["By their coarse meshes of k-points, the list's energies can be several meV off.", "This is the lowest state found from 43 collinear starts. The list's distances and energies, per Fe or Co atom, are from rougher runs with fewer k-points, on the structure relaxed from parallel spins. Some spins of a parallel start turned over by themselves, so there is no relaxed parallel state to compare with. The list leaves out further states, from +56 up."]}}